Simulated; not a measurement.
{"formula": "Ni5P2", "space_group": "Ibam", "property": "plasma frequency and Fermi velocity", "method": {"name": "r²SCAN", "program": "The DFT code and BoltzTraP2 26.3.1", "known_error": "In our tests on 28 metals, its plasma frequencies missed the measured ones by 13% in the median and were mostly too high, most of all in the magnets Fe and FeSn, at 1.7 and 2.6 times the measured."}, "notes": ["BoltzTraP2 interpolated the bands from 1513 irreducible k-points. The sums over the Fermi surface are at 300 K, without spin–orbit coupling. The plasma frequency is Drude's, unscreened. All electrons are taken to have one mean free path λ, which isn't calculated. Correlations that make electrons heavier are left out.", "The remaining notes are on the crystal's structure and ground state.", "Another structure of this formula, one from the Materials Project in space group P6_3cm, lies 11 meV per atom below the crystal."], "structure": {"cell": {"a": 5.567, "b": 11.037, "c": 4.83}, "sites": [["Ni", "4a", 0, 0, 0.25], ["Ni", "8g", 0, 0.2286, 0.25], ["Ni", "8j", 0.1447, 0.4142, 0], ["P", "8j", 0.2408, 0.6209, 0]], "relaxed_in": "r²SCAN", "starting_structure": "a guess, made by putting other elements into another crystal's structure, and relaxing or resizing it with learned potentials"}, "values": {"plasma_frequency_eV": 3.41, "rms_fermi_velocity_1e5_m_per_s": 2.94, "resistivity_times_mean_free_path_1e-16_ohm_m2": 13.7, "lowest_plasma_frequency_eV": 2.94, "highest_plasma_frequency_eV": 3.96, "resistivity_times_mean_free_path_along_best_axis_1e-16_ohm_m2": 10.7, "resistivity_times_mean_free_path_along_worst_axis_1e-16_ohm_m2": 16.7}, "ground_state": {"method": "r²SCAN", "program": "dft", "energy_above_hull_meV_per_atom": 27, "magnetic_order": "none"}, "notes_on_the_results": {"notes": ["The plasma frequency is 3.96 eV along a, 3.25 along b and 2.94 along c, with a root mean square of 3.41. On their own k-mesh, these sums have 0.54 states per eV and atom at the Fermi level.", "The resistivity times λ is 10.7 × 10⁻¹⁶ Ω m² along a, 15.1 along b and 16.7 along c, with a harmonic mean of 13.7."]}, "run_times": {"this_property": ["r²SCAN single point with band energies, 8 runs (14 atoms, 320 k-points): from 8 s (bands at 110 k-points) to 63 s (bands at 756 k-points) on 16 vCPUs (Intel Xeon), summing to 3.9 min.", "BoltzTraP2, band interpolation and Boltzmann transport, 4 runs (14 atoms, 7 bands): from 4 s (110 irreducible k-points) to 14 s (1,513 irreducible k-points) on 4 vCPUs (Intel Xeon), summing to 27 s.", "Together these used 63 vCPU-minutes."]}}